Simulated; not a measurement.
{"formula": "ScMgInSn", "space_group": "Pmmm", "property": "electric field gradients and quadrupole couplings", "method": {"name": "r²SCAN", "program": "dft", "known_error": "In our tests on 74 crystals, 83 quadrupole couplings of various elements lay typically 10% from the measured ones, and within 25% four times in five, though small ones can be far off."}, "notes": ["The gradients are for atoms at rest. Vzz is the tensor's principal value of largest size. A coupling is the size of eQVzz/h, for the isotope's tabulated quadrupole moment Q (Stone, IAEA, INDC(NDS)-0833, 2021).", "Spin–orbit coupling is left out, which can move the gradients at and beside In and Sn. In our tests it moved some heavy elements' by next to nothing, and Bi's in Bi₂Se₃ by over half."], "caution": "Some of these results are doubtful; see the notes after them.", "values": {"sites": {"Sc": {"Vzz_1e21_V_per_m2": 0.31, "asymmetry": 0.09, "isotope": "45Sc", "quadrupole_coupling_size_MHz": 1.64, "highest_NQR_line_MHz": 0.351}, "Mg": {"Vzz_1e21_V_per_m2": 0.71, "asymmetry": 0.57, "isotope": "25Mg", "quadrupole_coupling_size_MHz": 3.42, "highest_NQR_line_MHz": 0.971}, "In": {"Vzz_1e21_V_per_m2": -13.1, "asymmetry": 0.61, "Vzz_axis": "along a", "isotope": "115In", "quadrupole_coupling_size_MHz": 245, "highest_NQR_line_MHz": 39.5}, "Sn": {"Vzz_1e21_V_per_m2": 15.4, "asymmetry": 0.79}}}, "structure": {"cell": {"a": 4.297, "b": 4.5, "c": 4.583}, "sites": [["Sc", "1a", 0, 0, 0], ["Mg", "1g", 0, 0.5, 0.5], ["In", "1d", 0.5, 0, 0.5], ["Sn", "1f", 0.5, 0.5, 0]], "relaxed_in": "r²SCAN", "starting_structure": "a calculated one from the Alexandria database"}, "ground_state": {"method": "r²SCAN", "program": "dft", "energy_above_hull_meV_per_atom": 41, "magnetic_order": "none"}, "notes_on_the_results": {"notes": ["By Löwdin's projections, In's p orbital along the axis of Vzz holds 1.11 electrons, and the two across it 0.76 each on average. These counts move charge from anions to cations, so they compare only between sites with like neighbours, and to about 0.03 electron. In our tests such counts followed large changes of a gradient, but not always those of about 10%.", "At Sc, Mg and Sn, a coarser mesh of k-points may change the gradient by up to a quarter, or by 0.04 × 10²¹ V/m² where it is small."]}, "run_times": {"this_property": ["r²SCAN single point with electric field gradients, 2 runs (4 atoms): 12 s (4,368 k-points) and 25 s (11,628 k-points) on 16 vCPUs (AMD EPYC).", "r²SCAN single point (4 atoms, 2,420 k-points): 38 s on 4 vCPUs (AMD EPYC).", "Together these used 12 vCPU-minutes."]}}